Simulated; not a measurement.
{"material": "amorphous Ge₁₉Se₈₁", "nominal_atomic_percent": {"Ge": 19.0, "Se": 81.0}, "how_its_cells_were_made": "A learned potential (a NEP) cooled 6 melts of about 100 atoms (starting temperature 1200 K) at 0.7 K/ps, under 0.3 GPa, and another, PET-MAD, annealed them. VASP, in r²SCAN+rVV10 without spin, then relaxed each glass's atoms and volume at 0 K. The melts were cooled under a load, which was chosen to bring six trial glasses near their measured densities. So fast a quench leaves more disorder than a real glass has, and the composition may really crystallise or unmix.", "cell": "Number 2 of 6. One cell's values scatter about the glass's.", "atoms_in_the_cell": {"Ge": 19, "Se": 81}, "structure": {"method": "A learned potential's quench, last relaxed in r²SCAN+rVV10 by our DFT code.", "cubic_cell_side_angstrom": 14.542, "positions_angstrom": {"Ge": [[9.88, 10.25, 5.82], [7.51, 3.48, 9.26], [10.14, 3.52, 1.86], [12.73, 12.47, 0.78], [8.73, 8.9, 2.74], [0.91, 10.5, 2.28], [7.52, 6.25, 11.21], [1.77, 4.55, 1.07], [7.23, 1.46, 1.82], [6.64, 14.13, 14.09], [14.42, 6.68, 8.36], [0.03, 9.55, 10.17], [13.4, 11.66, 12.08], [12.84, 11.93, 4.34], [6.1, 9.51, 11.53], [7.69, 10.76, 8.68], [8.16, 8.22, 14.29], [4.32, 12.6, 12.21], [2.33, 0.47, 5.75]], "Se": [[1.23, 5.56, 3.17], [0.95, 2.33, 0.76], [1.24, 13.57, 10.21], [8.16, 6.85, 1.71], [6.48, 4.4, 12.37], [12.58, 4.79, 13.78], [0.57, 1.23, 9.56], [8.37, 2.06, 7.57], [4.15, 4.4, 1.21], [2.25, 3.87, 6.33], [3.18, 8.75, 4.29], [12.6, 10.86, 9.99], [7.84, 13.07, 8.07], [10.02, 13.16, 9.01], [6.26, 13.89, 11.76], [13.55, 7.43, 1.62], [2.9, 2.83, 12.16], [11.52, 2.28, 4.9], [0.77, 2.51, 12.94], [12.9, 0.91, 8.85], [14.2, 7.29, 10.65], [13.99, 4.36, 8.28], [4.43, 6.73, 1.17], [5.76, 7.55, 10.25], [8.67, 5.56, 9.25], [6.9, 9.88, 3.89], [12.93, 3.89, 4.0], [1.24, 5.82, 13.61], [5.48, 5.48, 7.16], [3.96, 0.57, 7.5], [8.4, 3.69, 5.85], [9.29, 7.29, 12.43], [9.43, 9.33, 7.95], [9.31, 10.07, 0.75], [11.26, 12.33, 2.63], [7.76, 3.75, 2.01], [11.25, 6.02, 6.85], [3.07, 5.3, 12.32], [12.21, 14.49, 14.22], [10.13, 14.28, 11.06], [14.06, 13.91, 4.62], [0.67, 2.18, 5.87], [8.11, 10.61, 11.03], [6.34, 11.99, 0.5], [11.19, 5.26, 3.12], [10.51, 8.56, 4.27], [8.75, 0.35, 0.31], [14.12, 9.96, 4.16], [3.21, 0.62, 3.54], [0.53, 12.56, 1.16], [4.14, 10.65, 10.88], [7.82, 2.68, 11.49], [1.0, 10.62, 12.05], [11.69, 11.66, 6.38], [11.26, 1.7, 10.34], [12.3, 7.1, 14.19], [6.15, 4.16, 5.35], [6.91, 0.57, 4.02], [8.27, 11.62, 4.73], [5.91, 8.75, 13.77], [12.73, 7.87, 7.11], [5.17, 3.92, 8.89], [10.48, 3.78, 14.05], [5.25, 1.24, 0.51], [5.17, 11.83, 6.53], [3.15, 10.76, 3.09], [5.7, 9.88, 7.69], [4.95, 7.53, 3.31], [2.01, 7.56, 7.75], [13.61, 14.02, 12.38], [1.15, 13.0, 6.19], [2.38, 13.95, 12.26], [3.04, 4.35, 4.19], [1.12, 9.73, 8.02], [3.6, 12.88, 8.06], [0.95, 8.58, 0.88], [12.11, 10.74, 13.81], [10.79, 1.41, 2.82], [11.71, 4.85, 8.82], [5.06, 13.73, 3.65], [4.05, 12.1, 14.52]]}}, "density": {"method": "The volume that VASP's r²SCAN+rVV10 gave after the learned potential's quench.", "known_error": "It was about 4% under the measured density in 32 chalcogenide glasses and films.", "g_per_cm3": 4.2}, "thermal_conductivity": {"method": "Calculated by the harmonic theory of Allen and Feldman, in r²SCAN+rVV10 without spin, by our plane-wave PAW DFT code. That relaxed the cell's atoms again at its volume, to 0.003 eV/Å, and found its force constants by perturbation theory, at 300 eV and Γ. They were interpolated to 4×4×4 wavevectors, with the long-ranged forces of the Born charges. A mode's diffusivity sums its couplings to the others by the heat flux, and we gave that sum's delta function a Gaussian's standard deviation of 0.38 meV, which is four spacings of the lower half of the modes. The modes have Bose–Einstein statistics, and the structure is frozen at every temperature. Anharmonicity, the long free paths of sound waves, any electrons' heat and a film's interfaces are left out.", "known_error": "It usually reads low, and it failed its check on changes. For about 35 chalcogenide glasses and films at room temperature, it gave a median of about 0.75 of the measured value, and 0.6 to 1.15 for eight in ten. Most bulk selenides read about 0.7, as did Ge₂Sb₂Te₅, the best-measured film, while one laboratory's films and two Te-rich glasses mostly read high. It followed the changes among bulk Ge–Ga–Se glasses, but among like tellurides it did worse than assuming none. Other temperatures are unchecked, and many such glasses soften or crystallise below 600 K.", "at_300_k_w_per_m_k": 0.123, "along_x_y_and_z_at_300_k_w_per_m_k": [0.126, 0.117, 0.126], "by_temperature_w_per_m_k": {"100 K": 0.111, "150 K": 0.118, "200 K": 0.121, "250 K": 0.122, "300 K": 0.123, "400 K": 0.124, "500 K": 0.124, "600 K": 0.125}}, "dielectric_response": {"method": "Perturbation theory in r²SCAN+rVV10 by our DFT code, on one shifted k-point, with the ions' part from the harmonic modes at Γ. One soft mode can dominate that part in a cell.", "known_error": "These weren't checked against measurements, and defect levels in a quenched cell's gap can inflate them. In 99 chalcogenide cells the electronic constant was a median 6% above that of a method in VASP, and the static one 9%.", "electronic_dielectric_constant": 6.35, "static_dielectric_constant": 8.01, "mean_born_charges_e": {"Ge": 2.35, "Se": -0.55}}, "run_times": ["r²SCAN+rVV10 relaxation, perturbation theory with a field and Allen–Feldman sums in our DFT code (100 atoms): 746 s on 16 vCPUs (AMD EPYC)."]}